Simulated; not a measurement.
{"formula": "ZnAtO3(OH)", "space_group": "Cc", "property": "orbital make-up of the electronic states", "method": {"name": "r²SCAN, with Löwdin's projections of the states", "program": "our DFT code", "known_error": "In our tests on 61 crystals, our DFT code and VASP agreed within 0.05 eV on a centre and 1 point on a share nine times in ten, but another choice of orbitals often changes a share by 10 to 60% of itself, and typically moves a centre by 0.1 eV, or by 0.3 for an early metal's d and 0.7 for a metal's p."}, "notes": ["Our DFT code projects the states on free atoms' orbitals, made orthogonal by Löwdin's method, and our own script averages over energy, so counts and shares are approximate.", "A shell's centre is the mean energy of the middle 80% of its filled states, over all its element's atoms, and its marks are the means around their 10% and 90% points. Its count includes its share of the bonds, so a formally empty shell has one too.", "What a shell has below the lowest energy that is counted, as in the 2s bands of N, O and F, is left out, so its count can be short.", "In our tests against measurement (in arXiv:1505.05245 and arXiv:2007.11150), r²SCAN put the d states of Zn and Cd 1.6 to 3.2 eV too high.", "Energies are from the valence-band top, and states are counted down to −12 eV, or −17 for Zn 3d. A shell may have gaps between its marks, so its centre is a mean and needn't be a level. Weight in a distant band can pull a mark far out, and the centre too.", "The shares of the highest filled and the lowest empty state are means over any states that are degenerate with them. Those within 0.3 eV can differ, since a flatter band nearby can outweigh that state.", "The rest of the states lies in shells that aren't named, such as most elements' outer s, or in no orbital, as between the atoms. Most metals' empty p shells aren't projected on, so their neighbours' counts and shares take in part of that weight.", "These states are calculated without spin–orbit coupling, which would split At 6p.", "The remaining notes are on the crystal's structure and ground state.", "Nearly all the compounds of At from which the hull is built are copies of like elements' compounds, so a missing competing phase is likelier than usual.", "Spin–orbit coupling, left out unless a result names it, is strong in At. In our r²SCAN tests it raised four astatides' formation energies by 0.2 eV per At atom, lowered KAtF₄'s by as much, and narrowed the astatides' gaps by up to 0.9 eV.", "The gap in r²SCAN is typically 20 to 30% too narrow, by our tests.", "With spin–orbit coupling a gap in r²SCAN is usually too narrow, so it needn't be nearer the real one than the gap without."], "caution": "The crystal's structure or ground state is in some doubt; see the notes after the results.", "values": {"filled_shells": {"Zn 3d": {"electrons_per_atom": 9.9, "centre_eV": -4.55, "lower_mark_eV": -5.7, "upper_mark_eV": -2.4}, "At 6p": {"electrons_per_atom": 2.0, "centre_eV": -4.95, "lower_mark_eV": -6.7, "upper_mark_eV": -2.2}, "O 2p": {"electrons_per_atom": 5.0, "centre_eV": -2.6, "lower_mark_eV": -6.1, "upper_mark_eV": -0.7}, "H 1s": {"electrons_per_atom": 0.3, "centre_eV": -6.24, "lower_mark_eV": -7.0, "upper_mark_eV": -2.9}}, "shares_within_0.3_eV_of_the_valence_band_top_percent": {"O 2p": 83, "At 6p": 5, "Zn 3d": 2, "the rest": 9}, "shares_within_0.3_eV_of_the_conduction_band_bottom_percent": {"At 6p": 57, "O 2p": 26, "the rest": 16}, "shares_of_the_highest_filled_state_percent": {"O 2p": 79, "At 6p": 7, "Zn 3d": 2, "the rest": 12}, "shares_of_the_lowest_empty_state_percent": {"At 6p": 58, "O 2p": 25, "the rest": 17}}, "structure": {"cell": {"a": 5.696, "b": 11.25, "c": 6.202, "beta": 88.32}, "sites": [["Zn", "4a", 0, 0.0157, 0], ["At", "4a", 0.2477, 0.2664, 0.7918], ["O", "4a", 0.2052, 0.0388, 0.7267], ["O", "4a", 0.2371, 0.4334, 0.8847], ["O", "4a", 0.4869, 0.2144, 0.1072], ["O", "4a", 0.4821, 0.3111, 0.5474], ["H", "4a", 0.3493, -0.0074, 0.7246]], "relaxed_in": "r²SCAN", "starting_structure": "a guess, made by putting other elements into another crystal's structure, with its cell estimated from like compounds, by learned potentials and a fit to DFT's volumes"}, "ground_state": {"method": "r²SCAN", "program": "our DFT code", "energy_above_hull_meV_per_atom": 56, "magnetic_order": "none"}, "notes_on_the_results": {"notes": ["The remaining notes are on the crystal's structure and ground state.", "The crystal's relaxation moved far from the starting structure.", "Another structure of this formula, one built by analogy with a form of ZnHIO₄, in space group Ama2, lies 33 meV per atom below the crystal."]}, "run_times": {"this_property": ["Our DFT code, r²SCAN single point with density of states (14 atoms, 100 k-points, 1,089-point k-mesh for the density of states): 56 s on 16 vCPUs (Intel Xeon)."]}}